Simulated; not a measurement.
{"formula": "FeRu2Ir6", "space_group": "C2/m", "property": "magnetic ground state among collinear orders", "method": {"name": "r²SCAN", "program": "dft", "known_error": "On metals of V to Ni other than oxides and halides in our tests, it told rightly whether a magnet has a net moment or is an antiferromagnet in 82 of 96, made strong magnets' net moments 14% too large on average, and gave moments to 13 of 22 that have no magnetic order. Its competing phases and elements may have used any of our builds. Put on one zero, their energies agreed within 0.13 meV per atom in nine of ten, but about one magnetic run in fifty ended in another state."}, "notes": ["The moments are spins alone, and a site's is that within a sphere whose radius is about 0.4 of its atom's shortest bond.", "A label such as Ir2 counts that element's sites, in the structure's order.", "The values with spin–orbit coupling rest on a further run, with no atom moved and the spins started along c. All the others leave it out.", "r²SCAN puts the magnetic metals Cr, Fe and Co too low in energy beside many of their compounds, so one that has been made can seem unstable, most of all where that element is among its competing phases.", "Plain r²SCAN's moments in the antiferromagnetic metals that we tested were about right where the measured ones are large, but 1 to 2 μB too high where those are about 2 μB or less. Plain r²SCAN also gives moments, small or large, to many metals that have no magnetic order."], "caution": "Some of these results are doubtful; see the notes after them.", "structure": {"cell": {"a": 11.427, "b": 3.815, "c": 6.03, "beta": 108.34}, "sites": [["Fe", "2a", 0, 0, 0], ["Ru", "4i", 0.4432, 0, 0.6629], ["Ir", "4i", 0.1081, 0, 0.6636], ["Ir", "4i", 0.2192, 0, 0.3325], ["Ir", "4i", 0.3345, 0, 0.0024]], "relaxed_in": "r²SCAN", "starting_structure": "a calculated one from the Alexandria database"}, "values": {"magnetic_order": "antiferromagnetic", "kind_of_order_is_decided_in_this_method": true, "net_moment_μB_per_formula_unit": 0.0, "site_moments_μB": {"Fe": [3.08, -3.08], "Ir2": [0.05, -0.05], "Ir3": [0.14, -0.14]}, "with_spin_orbit": {"sizes_of_spin_moments_μB": {"Fe": 3.07}}, "without_it_on_the_same_k_points": {"sizes_of_spin_moments_μB": {"Fe": 3.08}}, "list_of_orders": [{"order": "the ground state's order (spins opposed in none of the Fe–Fe pairs at 3.81 Å and 1/3 at 6.03 Å)", "energy_meV_per_magnetic_atom": -19.4}, {"order": "parallel spins", "energy_meV_per_magnetic_atom": 0}, {"order": "spins opposed in all of the Fe–Fe pairs at 3.81 Å and 1/3 at 6.03 Å", "energy_meV_per_magnetic_atom": 14.5}, {"order": "spins opposed in none of the Fe–Fe pairs at 3.81 Å and 2/3 at 6.03 Å", "energy_meV_per_magnetic_atom": 25}]}, "ground_state": {"method": "r²SCAN", "program": "dft", "energy_above_hull_meV_per_atom": 51}, "notes_on_the_results": {"notes": ["By their coarse meshes of k-points, the list's energies can be several meV off.", "Spins are parallel out to 3.82 Å, and opposed in 1/3 of the Fe–Fe pairs at 6.03 Å and in all at 7.14 Å. The spins form alternating (001) layers, 5.7 Å apart.", "This is the lowest state found from seven collinear starts. The list's distances and energies, per Fe, are from rougher runs with fewer k-points, on the structure relaxed from parallel spins. With the two compared states relaxed and with the full k-points, this state lies 23 meV per Fe below parallel spins. The list leaves out further states, from +35 up."]}}